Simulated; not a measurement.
{"formula": "DyPdSn", "space_group": "Pnma", "property": "optical response and colour of a metal", "method": {"name": "r²SCAN", "program": "our DFT code", "known_error": "In our tests on 21 metals, its reflectance near 633 nm missed the measured one by 4 percentage points in the median, but by 19 to 28 in copper, TiN and AuAl₂, and in an earlier test by 38 in VN."}, "notes": ["The spectrum is that of independent particles, without local fields or spin–orbit coupling. The free electrons' damping isn't calculated, but taken as 0.1 eV. The transitions between bands are smeared by 0.1 eV, and their lifetimes, which would smooth peaks and dips, are left out.", "A reflectance is a flat surface's at normal incidence, and the colour is that of its mirror reflection in daylight. They and ε are means over polarisations. The film is free-standing and has that mean ε, and the sunlight is AM1.5G. The sphere is far smaller than the wavelength, and a value for a range is a mean over photon energy.", "The 4f electrons of Dy are held in the core, so every transition from or to them is missing.", "The lowest plasmon is taken as the first energy at which ε₁ rises through zero with an ε₂ under 2, or under 5 if that zero is sharp. The strongest peak of energy loss can lie far higher. Over 8 eV ε₁ often grazes zero, so the plasmon can be many eV wide, and another zero could have counted. Its energy hasn't been tested against measurement.", "The remaining notes are on the crystal's structure and ground state.", "A real form can lie above another if it is made at high pressure or temperature. DFT can also misrank two forms, as r²SCAN puts rutile above anatase, and hcp Co above bcc.", "Dy is calculated as trivalent, with its 4f electrons held in the core, so their moment and levels are left out. Its PAW file is pslibrary's, regenerated with an added f projector that was set by agreement with VASP.", "The ground state's values with spin–orbit coupling are our DFT code's without it, plus the changes that VASP finds in r²SCAN, since our DFT code can't add it with our PAW files that hold 4f electrons in the core."], "values": {"unscreened_plasma_energy_of_free_electrons_eV": 3.82, "least_unscreened_plasma_energy_over_polarisations_eV": 3.54, "polarisation_of_plasmon_and_onset": "along b", "lowest_plasmon_eV": 13.82, "interband_onset_eV": null, "reflectance_percent": {"450 nm": 38, "550 nm": 43, "633 nm": 49, "650 nm": 50}, "permittivity_at_633_nm": {"ε1": 0.33, "ε2": 14}, "interband_ε2": {"0.5 eV": 32, "0.75 eV": 18, "1 eV": 18, "1.25 eV": 19, "1.5 eV": 17, "2 eV": 13, "3 eV": 10, "5 eV": 8.6}, "colour_CIELAB": {"L*": 72, "a*": 4, "b*": 6, "C*": 8}, "sunlight_absorbed_by_an_opaque_piece_percent": 50, "daylight_through_a_10_nm_film_percent": 37, "width_of_hyperbolic_range_eV": 0.0, "absorption_of_a_small_sphere_in_water_um2_per_um3": {"400 to 700 nm": 18, "700 to 1350 nm": 7.4}, "mean_interband_ε2_from_800_to_2500_nm": 19}, "structure": {"cell": {"a": 7.194, "b": 4.615, "c": 7.912}, "sites": [["Dy", "4c", -0.0095, 0.25, 0.2073], ["Pd", "4c", 0.203, 0.25, 0.5832], ["Sn", "4c", 0.3041, 0.25, 0.9118]], "relaxed_in": "r²SCAN", "starting_structure": "a measured one from the Crystallography Open Database"}, "ground_state": {"method": "r²SCAN", "program": "our DFT code", "energy_above_hull_meV_per_atom": 8, "magnetic_order_without_4f_moments": "none"}, "notes_on_the_results": {"notes": ["The free electrons' plasma energy is 3.82 eV (3.6 along a, 4.3 along b and 3.5 along c). The plasmon is given for light polarised along b, where the crystal conducts best. That polarisation's ε₁ first rises through zero at 1.27 eV, but with an ε₂ of 11 that is too damped to count as a plasmon. The lowest zero that is sharp, or has little loss, is the plasmon at 13.82 eV.", "For light polarised along b, the ε₂ of the transitions between bands is already over 1 at 0.3 eV, the lowest energy that is looked at, so no onset is given. A clear window, in which it stays under 1 just above the plasmon, is looked for only where the plasmon lies under 5 eV.", "At 633 nm, by axis, ε is −6.4 + 13i along a, 1.1 + 12i along b and 6.3 + 17i along c. Depending on the polarisation, it reflects 59% along a, 43% along b and 46% along c, a contrast of 16 points.", "The absorption of a small sphere of it in water has no strong, clear peak between 0.5 and 5 eV, but rises to 59 μm² per μm³ by 5 eV. The sphere's plasmon needs ε₁ near −3.5 and a small ε₂.", "From 0.76 eV to 2.41 eV, ε₁ is negative for one polarisation and positive for another, and that is the widest of several such stretches. But to count as hyperbolic it has to be larger in size than ε₂ in both, and no such range is 0.05 eV wide. Within that stretch it comes nearest at 0.96 eV, where ε is 16 + 23i along a, −11 + 16i along b and −6.0 + 17i along c.", "The remaining notes are on the crystal's structure and ground state.", "The crystal lies 8 meV per atom above another structure of this formula, one built by analogy with a form of DyPtSn, in space group P-62m."]}, "run_times": {"this_property": ["Our DFT code, r²SCAN single point with independent-particle optics (12 atoms, 224 k-points, 115 empty bands): 52 min on 4 vCPUs (AMD EPYC)."]}}